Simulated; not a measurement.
{"formula": "CeRuAsH", "space_group": "P4/nmm", "property": "relaxed structure and formation energy", "method": {"name": "r²SCAN", "program": "dft", "known_error": "On compounds other than oxides and halides in our tests, it missed measured formation enthalpies by 0.06 eV per atom and volumes by 1.6% on average. Its competing phases and elements may have used any of our builds. Put on one zero, their energies agreed within 0.13 meV per atom in nine of ten, but about one magnetic run in fifty ended in another state."}, "notes": ["A learned potential took the relaxation's first steps, and DFT finished it. No distortion of lower symmetry was looked for, except any that an order of spins or orbitals brings, so the crystal may be unstable against one.", "The hull is built from a list of measured and predicted phases of these elements, in the same method. Most of those were relaxed by a learned potential and then loosely by DFT, which in a few left the potential's cell as it was.", "In our tests the cohesive energies of 22 transition metals missed by 0.4 eV per atom on average, and a compound carries its elements' errors in proportion.", "The states at the Fermi level are averaged over about 0.1 eV.", "The formation energy leaves out zero-point energy, which matters with so much hydrogen.", "The formation energy is relative to fcc Ce, hcp Ru, black As (not its usual form) and H₂ molecules.", "Our list of phases has no other structure of this formula, so none was compared.", "r²SCAN leaves the 4f electron of trivalent Ce at the Fermi level, which can make an insulator a metal. A partly filled 4f shell has several states in r²SCAN, and a calculation can end in one that is up to 0.1 eV per atom above the lowest.", "r²SCAN can give a metal moments that are too large, or that the real one lacks, and can choose the wrong order.", "The moment on Ce is the spin alone, without the orbital moment, which opposes the spin and is usually larger."], "values": {"formation_energy_eV_per_atom": -0.886, "energy_above_hull_meV_per_atom": 22, "cohesive_energy_eV_per_atom": 4.75, "band_gap_eV": 0.0, "states_at_fermi_level_per_eV_per_atom": 0.72, "unenhanced_sommerfeld_coefficient_mJ_per_K2_per_mol_of_atoms": 1.7, "density_g_per_cm3": 8.05, "volume_Å3_per_atom": 16.35, "magnetic_order": "antiferromagnetic", "kind_of_order_is_decided_in_this_method": true, "net_moment_μB_per_formula_unit": 0.0, "dimensions_of_bonding": 3, "is_polar": false, "nearest_neighbours_Å": {"Ce–H": 2.45, "Ru–As": 2.45}, "neighbours": {"Ce": "4 H at 2.45 Å, 4 As at 3.17 Å, 4 Ru at 3.24 Å and 4 Ce at 3.93 Å [2 more As at 3.79 to 3.80 Å]", "Ru": "4 As at 2.45 Å, 4 Ru at 2.94 Å and 4 Ce at 3.24 Å [RuAs₄ tetrahedron, angles 106 to 116°]", "As": "4 Ru at 2.45 Å and 4 Ce at 3.17 Å", "H": "4 Ce at 2.45 Å"}, "lowest_mixture_of_other_formulas": [{"formula": "CeAs", "space_group": "Fm-3m", "share_of_atoms": 0.367, "formation_energy_eV_per_atom": -1.752, "structure_is_from": "the Materials Project"}, {"formula": "CeRuH5", "space_group": "Cc", "share_of_atoms": 0.35, "formation_energy_eV_per_atom": -0.49, "structure_is_by_analogy": true}, {"formula": "CeRu6As4", "space_group": "P-6m2", "share_of_atoms": 0.183, "formation_energy_eV_per_atom": -0.513, "structure_is_by_analogy": true}, {"formula": "Ru", "share_of_atoms": 0.1}], "energy_above_that_mixture_meV_per_atom": 22}, "structure": {"origin_choice": 2, "cell": {"a": 4.154, "c": 7.581}, "sites": [["Ce", "2c", 0.25, 0.25, 0.3278], ["Ru", "2a", 0.75, 0.25, 0], ["As", "2c", 0.25, 0.25, 0.8284], ["H", "2b", 0.75, 0.25, 0.5]], "relaxed_in": "r²SCAN", "before_relaxation": {"source": "a calculated one from the Alexandria database", "space_group": "P4/nmm", "origin_choice": 2, "cell": {"a": 4.156, "c": 7.265}, "sites": [["Ce", "2c", 0.25, 0.25, 0.33], ["Ru", "2a", 0.75, 0.25, 0], ["As", "2c", 0.25, 0.25, 0.8122], ["H", "2b", 0.75, 0.25, 0.5]]}}, "notes_on_the_results": {"notes": ["Through its 4 As and 4 H, Ce shares faces with 4 Ce, edges with 4 Ce and 4 Ru, and corners with 4 Ce and 8 Ru. Through its 4 As, Ru shares edges with 4 Ce and 4 Ru, and corners with 8 Ce and 4 Ru (Ru–As–Ru 116°).", "The relaxed crystal is itself among the listed phases, one from Alexandria."]}, "run_times": {"relaxation_and_ground_state": ["The learned potential PET-MAD, first guess at the structure, which DFT may not use (8 atoms): 23 s on 4 vCPUs (AMD EPYC).", "r²SCAN single point, 5 runs (spin-polarised): from 22 s (8 atoms, 72 k-points) to 2.3 min (8 atoms, 720 k-points) on 4 vCPUs (Intel Xeon), summing to 6.7 min.", "r²SCAN single point, 2 runs (16 atoms, 144 k-points, spin-polarised, light settings): 50 to 87 s each on 16 vCPUs (Intel Xeon).", "r²SCAN relaxation, 2 runs (spin-polarised): 80 s (8 atoms, 294 k-points, 8 steps) and 13 min (16 atoms, 336 k-points, 7 steps) on 16 vCPUs (Intel Xeon).", "r²SCAN single point, 3 runs (light settings): from 6 s (8 atoms, 294 k-points) to 30 s (16 atoms, 144 k-points, spin-polarised) on 4 vCPUs (Intel Xeon), summing to 54 s.", "r²SCAN single point, 6 runs (16 atoms, spin-polarised): from 11 s (147 k-points, light settings) to 32 s (336 k-points) on 16 vCPUs, summing to 2.1 min.", "r²SCAN relaxation (16 atoms, 168 k-points, spin-polarised, 7 steps): 30 s on 16 vCPUs (Intel Xeon).", "r²SCAN single point with band energies (16 atoms, 336 k-points, bands at 262 k-points, spin-polarised): 70 s on 16 vCPUs (Intel Xeon).", "Together these used 5.8 vCPU-hours."]}}